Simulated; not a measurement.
{"property": "capture of carriers at a defect's level", "host": "4H-SiC", "formula": "SiC", "space_group": "P6_3mc", "defect": "Cl on a site of C next to N on a site of C", "symbol": "Cl_C–N_C", "level": "(0/-1)", "lies_on": "the hexagonal site of C and the hexagonal site of C", "series": ["Capture at the levels of Cl_C–N_C in 4H-SiC", "Capture at the (0/-1) level of Cl_C in 4H-SiC, alone and with a neighbouring defect", "Capture at the (0/-1) level of N_C in 4H-SiC, alone and with a neighbouring defect"], "method": "Every value is calculated by DFT, and not measured, in our plane-wave PAW DFT code. Each is under its method's name: the screened hybrid HSE06; DD-r²SCAN, which is r²SCAN with a share of 1/ε∞ = 0.151 of unscreened exact exchange; the middle-range hybrid HISS; or plain r²SCAN, whose gap is too narrow. The cell has 160 sites, on r²SCAN's lattice, with a shifted 2×2×2 k-mesh and smooth cutoffs centred on 480 eV (HSE06 and HISS) and 510 eV (DD-r²SCAN and r²SCAN). Each charge's start came from a search of many sites, shapes and spins in r²SCAN and HSE06, on an earlier build. HSE06 relaxed those starts. To find two states that a downhill path joins, one charge's structure is then given the other charge and relaxed. Each method relaxed both states at those spins, and followed each along the line through the minima, with closed shells kept unpolarised. Lower electronic states were searched for at both minima's structures, and not at the other points. The points take a looser SCF tolerance than the default, which moved a test's energy by under 0.2 meV. Where the carrier leaves its orbital on the defect, the difference of the two curves is extended as a straight line. Levels have Kumagai and Oba's correction (Phys. Rev. B 89, 195205), and count from that method's own band edges. The ions beyond the cell are added, as a second vibration that a point charge displaces, to the relaxation energies, Huang–Rhys factors, light, barriers and cross-sections. Cross-sections follow Alkauskas, Yan and Van de Walle (Phys. Rev. B 90, 075202), on each method's anharmonic curves. All take HSE06's electron–phonon coupling with the bands within 26 meV of the edge, uncorrected for the cell's charge, and a point charge's Sommerfeld factor at HSE06's harmonic mean mass. That analysis is by our own code. There is no spin–orbit coupling, dispersion term, vibrational entropy or narrowing of the gap by vibrations.", "lab_check": {"result": "This kind missed most of the marks that were set before it was compared with measurements. Only its levels passed. The figures are HSE06's, mostly for Si, Ge and GaN, and no gate oxide or silicon nitride was checked.", "levels": "Passed in HSE06 and DD-r²SCAN, and missed in the other two. 55 of 57 were found, and missed by 0.13 eV on average (10% of the gap), and by up to 0.67. DD-r²SCAN's missed by 0.13, HISS's by 0.18 and r²SCAN's by 0.28. Differences within a host missed by 0.14 eV, which is 90% of their mean size, though those over 0.2 eV had the right sign in 93% of pairs. The only three in oxides (Ga₂O₃ and ZnO) were all about 0.4 eV too shallow (34 to 71% of their depth). HSE06's gaps of GaN and AlN are 8% too narrow, and the other hybrids' 5 to 16% too wide. Oxides' gaps may be further off.", "relaxation_energies": "Missed. 20 were too large by 0.17 eV on average (53% of the measured mean), as an offset and not a factor, and the other hybrids' were larger still. In GaN about 0.07 eV of that comes from how the measured ones are defined. Changes within a host were good to 28%, and those over 0.1 eV had the right sign in 96% of pairs. Ten phonon energies were 37% too low, largely as they leave out the ions beyond the cell.", "light": "Missed. All 16 energies were too low, by 0.45 eV on average (17%; DD-r²SCAN's missed by 12% and HISS's by 11%) and by up to 1.3 in ZnO, though changes over 0.2 eV within a host all had the right sign. Ten widths in GaN were within 11% on average, but their order was unreliable.", "cross_sections": "Missed badly. 30 of 44 got a value. The 16 that release under three times their relaxation energy were off by a median factor of 10, and by up to 10⁵. The other 14 were off by a median factor of about 6,000, and by up to 10¹⁰ or more, nearly all too low, as were all 7 at attractive centres.", "barriers": "Missed. The cross-sections' own had a value for only 11, which missed by 0.02 eV on average, or as much as their size. Of the 16 classical barriers on the curves, 8 were under 0.1 eV, and the rest were 0.12 to 2.3 eV. So a high barrier or a small cross-section here doesn't show that the real capture is slow."}, "known_error": "A random sample, of 69 levels of 25 defects, was repeated in HSE06 in a cell about twice as large, at one k-point. In gaps over 2 eV the levels moved by 0.3% of the gap on average, the relaxation energies by 1.5% of their mean and the barriers by 5% of theirs. In narrower gaps those were 1.3%, 7% and 27%, the last mostly in a few cases. Cross-sections typically moved under twofold, but at worst by over 10⁵ (in Ge). By the later, fuller set of those repeats, about one in nine distances between the minima, and one in seven Huang–Rhys factors, moved by 10% or more. Searching 26 crossings in all coordinates changed their barriers by about 20% of their mean, and lowered 5 by over 0.1 eV. In a small cell, VASP's HSE06 repeated 172 sums of the two relaxation energies to 0.3% of their mean in the wider gaps, and to 0.5% in the narrower. In one more it ended in another electronic state, and was 55% higher. A barrier that rests on an extended curve is rough. Searching 61 defects again, with three times the random moves, found a lower state at 7 of their 183 stable charges (4%).", "definitions": "Q is the mass-weighted distance along the straight line from the higher charge's minimum (x = 0) to the lower's (x = 1). A charge's relaxation energy is its energy at the other's structure above its own minimum. Its phonon energy is from the cell's curvature along Q about that minimum, and its Huang–Rhys factor counts the phonons in its relaxation. A barrier on the curves is the least classical energy at which the two states meet, with the carrier at its band's edge. Tunnelling or a crossing off the line can make a real activation energy far lower, and a repulsive centre's field adds to it. Marcus's is (released − λ)²/4λ, for the mean relaxation energy λ, where the two are within twofold. A capture is inverted if it releases more than the final charge's relaxation energy. Light's energies are vertical ones, between the level and that band's edge. They're given where they lie in the gap and both charges keep the carrier on the defect, and don't show that it glows. A width is at half height, for a Gaussian. It takes one vibration along the line for all those in the cell, and so is narrower than they would give wherever soft and stiff ones both take part. A cross-section is for direct capture by many phonons alone, into one final structure, and is the coefficient over √(3kT/m), with the density-of-states mass. It leaves out capture through excited or hydrogen-like states, other vibrations, Auger capture and light, so a real one can be far larger. The carrier is taken to be in its band, though many oxides trap holes by themselves. A host's atom between the sites, with an empty site beside it, has sometimes just swung aside by about 1 Å, with its bonds whole. A small v is a vacancy.", "notes_with_values_in_HSE06_unless_they_name_another_method": ["Some of these results are doubtful; see the notes after them."], "band_gap_eV": {"HSE06": 3.14, "DD-r²SCAN": 3.5, "HISS": 3.68, "r²SCAN": 2.61}, "level_above_valence_band_eV": {"HSE06": 3.06, "DD-r²SCAN": 3.15, "HISS": 3.45, "r²SCAN": 2.57}, "distance_between_the_minima_u½Å": {"HSE06": 1.42, "DD-r²SCAN": 1.49, "HISS": 1.51, "r²SCAN": 1.42}, "longest_move_of_an_atom_Å": {"HSE06": 0.24, "DD-r²SCAN": 0.25, "HISS": 0.26, "r²SCAN": 0.24}, "part_of_each_relaxation_energy_from_ions_beyond_the_cell_eV": 0.09, "states": [{"charge": 0, "net_spin_μB": 0, "structure_in_HSE06": "One Cl lies on a 4-fold site of C, with 4 Si at 2.18 to 2.69 Å and 1 N at 2.79 Å. One N lies 0.54 Å from a 4-fold site of C, with 3 Si at 1.74 to 1.77 Å. Those two atoms are 2.79 Å apart. Of the host's other atoms, these have drawn together: Si–Si from 3.08 to 2.33 Å, Si–Si from 3.08 to 2.48 Å, Si–Si from 3.08 to 2.47 Å and Si–Si from 3.08 to 2.47 Å.", "relaxation_energy_eV": {"HSE06": 0.72, "DD-r²SCAN": 0.82, "HISS": 0.86, "r²SCAN": 0.72}, "phonon_energy_meV": {"HSE06": 55, "DD-r²SCAN": 56, "HISS": 57, "r²SCAN": 54}, "Huang_Rhys_factor": {"HSE06": 12.0, "DD-r²SCAN": 14.0, "HISS": 14.0, "r²SCAN": 12.0}}, {"charge": -1, "net_spin_μB": 1, "structure_in_HSE06": "One Cl lies on a 4-fold site of C, with 4 Si at 2.14 to 2.66 Å. One N lies 0.51 Å from a 4-fold site of C, with 3 Si at 1.74 to 1.78 Å. Those two atoms are 2.81 Å apart. Of the host's other atoms, these have drawn together: Si–Si from 3.08 to 2.34 Å, Si–Si from 3.08 to 2.49 Å, Si–Si from 3.08 to 2.48 Å and Si–Si from 3.08 to 2.48 Å.", "relaxation_is_a_rough_one_from_an_extended_curve_in": "HSE06 and r²SCAN", "relaxation_energy_eV": {"HSE06": 0.47, "DD-r²SCAN": 0.56, "HISS": 0.56, "r²SCAN": 0.48}, "phonon_energy_meV": {"HSE06": 44, "DD-r²SCAN": 47, "HISS": 48, "r²SCAN": 44}, "Huang_Rhys_factor": {"HSE06": 9.3, "DD-r²SCAN": 11.0, "HISS": 11.0, "r²SCAN": 9.6}}], "electron_capture": {"reaction": "Cl_C–N_C(0) + e⁻ → Cl_C–N_C(-1)", "centre": "neutral", "energy_released_eV": {"HSE06": 0.08, "DD-r²SCAN": 0.35, "HISS": 0.23, "r²SCAN": 0.04}, "barrier_on_the_curves_eV": {"DD-r²SCAN": 0.03, "HISS": 0.08}, "Marcus's_barrier_eV": {"HSE06": 0.11, "DD-r²SCAN": 0.04, "HISS": 0.08, "r²SCAN": 0.13}, "absorbed_light_that_frees_the_carrier_eV": {"HSE06": 0.8, "DD-r²SCAN": 1.17, "HISS": 1.09, "r²SCAN": 0.76}, "direct_multiphonon_cross_section_at_300_K_cm²": {"HSE06": 1.6e-15, "DD-r²SCAN": 4.2e-14, "HISS": 7e-15, "r²SCAN": 5.8e-16}, "its_range_among_the_hybrids_in_decades": 1.4, "in_HSE06": {"coupling_eV_per_u½Å": 0.16, "coupling_taken_at": "Cl_C–N_C(-1)", "Sommerfeld_factor_at_300_K": 1.0, "coefficient_at_300_K_cm³_per_s": 3.2e-08, "cross_section_cm²": {"150 K": 6.8e-16, "450 K": 2.8e-15}, "its_activation_energy_near_300_K_eV": 0.04}}, "hole_capture": {"reaction": "Cl_C–N_C(-1) + h⁺ → Cl_C–N_C(0)", "centre": "attractive", "energy_released_eV": {"HSE06": 3.06, "DD-r²SCAN": 3.15, "HISS": 3.45, "r²SCAN": 2.57}, "barrier_rests_on_an_extended_curve_in": "HSE06, DD-r²SCAN and HISS", "barrier_on_the_curves_eV": {"HSE06": "over 0.6", "DD-r²SCAN": "over 0.6", "HISS": "over 0.6", "r²SCAN": "not found, as the level stops moving"}, "Marcus's_barrier_eV": {"HSE06": "over 2.5", "DD-r²SCAN": 2.19, "HISS": "over 2.5", "r²SCAN": 1.62}, "emitted_light_eV": {"HSE06": 2.34, "DD-r²SCAN": 2.33, "HISS": 2.6, "r²SCAN": 1.85}, "its_width_at_0_K_eV": {"HSE06": 0.5, "DD-r²SCAN": 0.52, "HISS": 0.54, "r²SCAN": 0.45}, "no_cross_section": "The curves give none."}, "agreement_between_methods": {"the_level_lies": {"in the gap's upper half": "HSE06, DD-r²SCAN, HISS and r²SCAN"}, "the_electron's_capture_is": {"not inverted": "HSE06, DD-r²SCAN, HISS and r²SCAN"}, "the_hole's_capture_is": {"inverted": "HSE06, DD-r²SCAN, HISS and r²SCAN"}, "range_of_λ_among_the_hybrids_as_percent_of_its_mean": 17}, "atoms_in_HSE06": {"orbital_that_takes_the_carrier": "By Löwdin's projections at x = 0.5 and one k-point, which can make like atoms differ, it has 28% on Si4 (mostly p), and 20% on the half of the atoms that is furthest from the defect.", "bonds_and_near_distances_that_change_most_Å_from_0_to_-1": ["Si4–Cl1 2.182 → 2.425", "Si5–Cl1 2.194 → 2.136", "Si9–C4 1.865 → 1.893", "Si7–C2 1.866 → 1.893", "Si8–C3 1.867 → 1.893", "C1–Si6 1.901 → 1.876"], "columns": "atom | place at x = 0, in Å from the defect's middle | move to x = 1, in Å | moments at x = 0 and 1, in μB", "nearest_atoms": ["Cl1 | 1.38 -0.16 0.12 | -0.01 0.01 0.00 | 0.00 0.02", "N1 | -1.38 0.16 -0.12 | -0.03 0.00 0.01 | 0.00 0.00", "Si1 | -1.68 -0.09 -1.82 | 0.00 -0.01 0.01 | 0.00 0.02", "Si2 | -1.68 1.69 0.69 | 0.00 0.00 0.01 | 0.00 0.00", "Si3 | -0.95 -1.24 0.88 | 0.02 0.00 0.00 | 0.00 0.00", "Si4 | 1.35 -0.16 -2.06 | 0.00 0.00 -0.24 | 0.00 0.24", "Si5 | 1.35 1.92 0.83 | 0.00 -0.05 -0.01 | 0.00 0.00", "C1 | -0.19 -1.06 -2.45 | -0.04 -0.02 0.01 | 0.00 0.04", "Si6 | -0.22 -2.84 -1.78 | 0.00 0.01 0.01 | 0.00 0.02", "Si7 | -0.20 -1.06 -4.35 | 0.02 0.02 0.02 | 0.00 0.07", "Si8 | 2.90 -1.06 -4.34 | -0.02 0.01 0.02 | 0.00 0.07", "Si9 | 1.34 1.63 -4.34 | 0.00 -0.03 0.02 | 0.00 0.07", "C2 | -1.74 -1.95 -4.92 | 0.00 0.00 0.00 | 0.00 0.01", "C3 | 4.43 -1.95 -4.93 | -0.01 0.00 0.00 | 0.00 0.01", "C4 | 1.34 3.40 -4.93 | 0.00 -0.01 0.00 | 0.00 0.01"]}, "curves_in_HSE06": {"columns": "x | Q in u½Å | the cell's energy in eV above its own minimum, of Cl_C–N_C(0) | of Cl_C–N_C(-1). Brackets mark a point that the curve leaves out, as one charge's electrons are changing their state there or before it, and a dash one that wasn't obtained.", "points": ["-1.63 | -2.31 | 2.647 | –", "-1.26 | -1.78 | 1.437 | –", "-0.87 | -1.23 | 0.631 | –", "-0.45 | -0.64 | 0.159 | (0.582)", "0.00 | 0.00 | 0.000 | (0.346)", "0.25 | 0.35 | 0.043 | 0.213", "0.50 | 0.71 | 0.167 | 0.102", "0.75 | 1.06 | 0.366 | 0.027", "1.00 | 1.42 | 0.636 | 0.000", "1.57 | 2.23 | (1.357) | 0.175", "2.04 | 2.89 | – | 0.630", "2.51 | 3.55 | – | (0.893)", "3.74 | 5.31 | – | (3.949)"]}, "host_crystal": {"primitive_cell_Å": ["3.0779 0.0000 0.0000", "-1.5390 2.6655 0.0000", "0.0000 0.0000 10.0772"], "supercell_matrix": [[0, 4, 0], [2, -1, -1], [-5, -2, 0]], "nearest_image_Å": 12.3, "means_over_directions_in_r²SCAN": {"optical_permittivity": 6.64, "static_permittivity": 10.0, "mean_longitudinal_optical_phonon_meV": 121}, "masses_of_one_band_and_valley_in_HSE06": {"electron": {"density_of_states": 0.35, "harmonic_mean": 0.34}, "hole": {"density_of_states": 1.6, "harmonic_mean": 0.68}}}, "notes_on_the_results": {"notes_with_values_in_HSE06_unless_they_name_another_method": ["At the other charge's structure Cl_C–N_C(0) has a lower electronic state than the one whose values are given: by 0.15 eV in DD-r²SCAN (net spin 2 μB) and 0.11 eV in r²SCAN (net spin 2 μB).", "In r²SCAN the level stops moving along the line before it reaches the valence band. An excited state, which an extended curve may follow, or other motions could still take it there, so this doesn't show that holes are captured slowly."]}, "run_times": ["HSE06 relaxation and search for lower electronic states in our DFT code, 3 runs (160 atoms): 25 to 31 s each on one H100.", "HSE06 in our DFT code: both charges' relaxations, the points of both curves, and the searches for lower electronic states (160 atoms): 173 s on one H100.", "HSE06 relaxation of the perfect supercell, and band edges in the primitive cell, in our DFT code (160 atoms): 14 s on one H200.", "HSE06 electron–phonon couplings with the band edges in our DFT code (160 atoms): 147 s on one H100.", "DD-r²SCAN in our DFT code: both charges' relaxations, the points of both curves, and the searches for lower electronic states (160 atoms): 317 s on one H100.", "DD-r²SCAN relaxation of the perfect supercell, and band edges in the primitive cell, in our DFT code (160 atoms): 15 s on one H200.", "HISS in our DFT code: both charges' relaxations, the points of both curves, and the searches for lower electronic states (160 atoms): 247 s on one H100.", "HISS relaxation of the perfect supercell, and band edges in the primitive cell, in our DFT code (160 atoms): 38 s on one H200.", "r²SCAN in our DFT code: both charges' relaxations, the points of both curves, and the searches for lower electronic states (160 atoms): 1,372 s on 32 vCPUs (AMD EPYC 9755).", "r²SCAN relaxation of the perfect supercell, and band edges in the primitive cell, in our DFT code (160 atoms): 17 s on 32 vCPUs (AMD EPYC)."]}